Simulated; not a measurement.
{"formula": "NiPd5Se", "space_group": "P4/mmm", "property": "orbital make-up of the electronic states", "method": {"name": "r²SCAN, with Löwdin's projections of the states", "program": "our DFT code", "known_error": "In our tests on 61 crystals, our DFT code and VASP agreed within 0.05 eV on a centre and 1 point on a share nine times in ten, but another choice of orbitals often changes a share by 10 to 60% of itself, and typically moves a centre by 0.1 eV, or by 0.3 for an early metal's d and 0.7 for a metal's p."}, "notes": ["Our DFT code projects the states on free atoms' orbitals, made orthogonal by Löwdin's method, and our own script averages over energy, so counts and shares are approximate.", "The remaining notes are on the crystal's structure and ground state.", "r²SCAN can give a metal moments that are too large, or that the real one lacks, and can choose the wrong order."], "caution": "The crystal's structure or ground state is in some doubt; see the notes after the results.", "values": {"filled_shells": null, "shares_at_the_fermi_level_percent": null}, "structure": {"cell": {"a": 3.941, "c": 7.016}, "sites": [["Ni", "1a", 0, 0, 0], ["Pd", "1c", 0.5, 0.5, 0], ["Pd", "4i", 0, 0.5, 0.2682], ["Se", "1d", 0.5, 0.5, 0.5]], "relaxed_in": "r²SCAN", "starting_structure": "a calculated one from the Alexandria database"}, "ground_state": {"method": "r²SCAN", "program": "our DFT code", "energy_above_hull_meV_per_atom": 39, "magnetic_order": "antiferromagnetic", "kind_of_order_is_decided_in_this_method": false}, "notes_on_the_results": {"notes": ["A run for this analysis departs from the ground state's: a moment differs by 0.17 μB. So one of the two isn't converged, or they are in different states. For that reason its figures, which follow, don't count as the crystal's values. Filled states per atom, of the shells that this analysis covers, with their centre, and in brackets their mean energies around the 10% and the 90% mark: Ni 3d, 8.6 electrons at −2.06 eV (−4.06 to −0.37); Pd 4d, 9.3 electrons at −2.84 eV (−4.89 to −0.98); Se 4p, 4.2 electrons at −5.61 eV (−7.01 to −1.43). Energies are from the Fermi level, and states are counted down to −12 eV, or −17 for Se 4p. A shell may have gaps between its marks, and a little weight in a distant band can pull either one far out.", "A run for this analysis departs from the ground state's: a moment differs by 0.17 μB. So one of the two isn't converged, or they are in different states. For that reason its figures, which follow, don't count as the crystal's values. States at the Fermi level, per eV and per atom of each element: Ni 3d 1.280, Pd 4d 0.228 and Se 4p 0.229. So the states there are 44% Ni 3d, 39% Pd 4d, 8% Se 4p and 10% in other orbitals. All the states, of both spins, per eV and atom: 0.420 at the Fermi level. Below it they average 0.784 over 0.3 eV and 1.243 over 1.5 eV, and above it 0.807 and 0.488. Averaged over about 0.1 eV, the curve that gives those means has 0.825 at its own Fermi level, so the figures at the Fermi level depend much on how the states are smeared and sampled. Within 1.5 eV of the Fermi level, and averaged over about 0.1 eV, that density is highest (1.91) at the lower end of that range. It is lowest (0.31) at +1.20 eV.", "The remaining notes are on the crystal's structure and ground state.", "The magnetic order is undecided, since the lowest states are too close to rank with confidence.", "In its magnetic order, a distortion strains the crystal by up to 0.7% and shifts atoms by up to 0.02 Å, which is averaged out in the structure that is given."]}, "run_times": {"this_property": ["Our DFT code, r²SCAN single point with density of states, 2 runs (14 atoms, 1,530-point k-mesh for the density of states, spin-polarised): 70 s (225 k-points) and 2.6 min (784 k-points) on 16 vCPUs (AMD EPYC)."]}}